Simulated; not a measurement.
{"formula": "NiTaO4", "space_group": "P2/c", "property": "lattice thermal conductivity", "of": {"temperature_K": 300}, "method": {"name": "the phonons' Boltzmann equation with three-phonon, four-phonon and isotope scattering but none by spins, and wave-like tunnelling between branches, on forces from r²SCAN+U", "program": "The DFT code, phono3py 4.13 and FourPhonon 1.3, with our own scripts for the force constants", "known_error": "In our test of r²SCAN near 300 K on 44 crystals that are bonded in three dimensions, it lay typically 13% above single crystals' measured values and 50% above polycrystals', and one in ten was off by a factor of 2. None of those was a metal or a magnet, or held hydrogen."}, "notes": ["The crystal is taken as perfectly ordered, and any mixing of its elements on one kind of site, as in a solid solution, would usually lower the conductivity, and greatly if their masses differ widely.", "The conductivity is a mean over directions, for the perfect lattice as it is at 0 K, whether or not that survives to this temperature.", "The force constants were fitted to the forces in 118 randomly displaced supercells, without the long-range forces of Born charges, for which the crystal's gap in r²SCAN+U is too narrow.", "The forces are those of the ferromagnetic state that was calculated, at 0 K. Heat that the spins carry is left out, and so is their scattering of phonons. That scattering would lower the lattice's part, above all where the spins are disordered. In our test at 300 K, MnF₂, MnO and MnTe, and NiO and Fe₂O₃ with a U, came out at 0.7 to 1.4 times their measured conductivities, but Cr₂O₃ at 3.4 times.", "The strongest bonds set the cubic forces' share, which says little of a loosely held atom.", "The carriers' medians are weighted by the heat that each mode carries, and that of the free path needn't be the product of the other two. These medians follow whichever modes still carry the heat, so more scattering can raise them.", "Branches are counted from the lowest at each wavevector.", "The phonons' mesh has 729 wavevectors, and a listed mode's share of the heat is that of all its equivalent wavevectors together. The modes nearest Γ also stand for the longer waves that the mesh misses, so their shares, and those of the lowest frequencies, depend on the mesh.", "Tunnelling between branches is in the conductivity, and is left out of the shares of the heat and of the medians.", "The heat capacity and the diffusivity too are the vibrations' alone.", "Wavevectors q are in the reciprocal axes of the conventional cell.", "The values leave out spin–orbit coupling.", "The remaining notes are on the crystal's structure and ground state.", "In our tests on oxides, the gap in r²SCAN with a U missed measured ones by 0.5 eV on average, and was about as often too wide as too narrow.", "r²SCAN+U can choose the wrong magnetic order, or give one to a crystal that really has none."], "caution": "The crystal's structure or ground state is in some doubt; see the notes after the results.", "structure": {"cell": {"a": 4.524, "b": 5.446, "c": 5.067, "beta": 93.75}, "sites": [["Ni", "2e", 0, 0.1481, 0.25], ["Ta", "2f", 0.5, 0.6829, 0.25], ["O", "4g", 0.231, 0.1034, 0.909], ["O", "4g", 0.2692, 0.3862, 0.4137]], "relaxed_in": "r²SCAN+U (U = 2.4 eV on Ni)", "starting_structure": "a calculated one from the Open Quantum Materials Database"}, "values": {"conductivity_W_per_m_K": 7.8, "conductivity_by_axis_W_per_m_K": {"a": 8.3, "b": 6.7, "c": 8.2}, "principal_conductivities_W_per_m_K": [6.7, 7.7, 8.9], "isotopically_pure_conductivity_W_per_m_K": 7.8, "conductivity_in_100_nm_grains_W_per_m_K": 5.3, "conductivity_by_axis_within_one_100_nm_grain_W_per_m_K": {"a": 5.8, "b": 4.4, "c": 5.7}, "frequency_below_which_heat_is_carried_in_100_nm_grains_cm-1": {"50%": 87, "90%": 305}, "percent_of_heat_by_the_lowest_three_branches_in_100_nm_grains": 64, "lattice_thermal_diffusivity_mm2_per_s": 2.6, "isochoric_heat_capacity_MJ_per_m3_K": 3.0, "heat_carriers": {"median_free_path_nm": 36, "median_speed_km_per_s": 2.8, "median_lifetime_ps": 10, "percent_of_heat_capacity_that_carries_half_the_heat": 1.0}, "frequency_below_which_heat_is_carried_cm-1": {"50%": 67, "90%": 242}, "percent_of_heat_by_frequency_cm-1": {"0 to 50": 34, "50 to 100": 36, "100 to 150": 9, "150 to 200": 7, "200 to 250": 4, "250 to 300": 2, "300 to 350": 2, "over 350": 5}, "percent_of_heat_by_branch": {"1": 25, "2": 27, "3": 23, "4": 2, "5": 3, "6": 4, "7 to 36": 15}, "modes_that_carry_the_most_heat": [{"branch": 3, "at": "q = (1/9, 0, 0)", "equivalent_wavevectors": 2, "frequency_cm-1": 47, "speed_km_per_s": 5.6, "lifetime_ps": 39, "percent_of_heat": 3.1}, {"branch": 2, "at": "q = (0, 1/9, 1/9)", "equivalent_wavevectors": 4, "frequency_cm-1": 36, "speed_km_per_s": 3.4, "lifetime_ps": 58, "percent_of_heat": 2.6}, {"branch": 3, "at": "q = (0, 1/9, 0)", "equivalent_wavevectors": 2, "frequency_cm-1": 42, "speed_km_per_s": 6.0, "lifetime_ps": 34, "percent_of_heat": 2.5}, {"branch": 2, "at": "q = (1/9, 1/9, 0)", "equivalent_wavevectors": 4, "frequency_cm-1": 36, "speed_km_per_s": 3.3, "lifetime_ps": 46, "percent_of_heat": 2.0}, {"branch": 1, "at": "q = (0, 1/9, 0)", "equivalent_wavevectors": 2, "frequency_cm-1": 20, "speed_km_per_s": 3.0, "lifetime_ps": 100, "percent_of_heat": 1.9}, {"branch": 1, "at": "q = (1/9, 1/9, 0)", "equivalent_wavevectors": 4, "frequency_cm-1": 27, "speed_km_per_s": 2.6, "lifetime_ps": 63, "percent_of_heat": 1.8}, {"branch": 3, "at": "q = (0, 1/9, 1/9)", "equivalent_wavevectors": 4, "frequency_cm-1": 58, "speed_km_per_s": 5.4, "lifetime_ps": 16, "percent_of_heat": 1.7}, {"branch": 2, "at": "q = (1/9, 0, 0)", "equivalent_wavevectors": 2, "frequency_cm-1": 27, "speed_km_per_s": 3.5, "lifetime_ps": 53, "percent_of_heat": 1.7}], "heat_capacity_weighted_anharmonic_linewidth_percent_of_frequency": 1.8, "cubic_forces_at_classical_thermal_displacements_percent_of_harmonic": 15, "four_phonon_percent_of_heat_carrying_phonons_scattering": 3, "tunnelling_percent_of_conductivity": 4}, "ground_state": {"method": "r²SCAN+U", "program": "dft", "energy_above_hull_meV_per_atom": 100, "magnetic_order": "ferromagnetic"}, "notes_on_the_results": {"notes": ["The direction of the lowest principal value lies along b.", "The conductivity would be 3% higher without four-phonon scattering, and 1% lower in the relaxation-time approximation.", "Our own correction for the longest sound waves, which phono3py's mesh samples poorly, gives 13% of the conductivity.", "The grains' walls are taken to scatter every phonon. The conductivity in grains includes 0.34 W/(m K) of tunnelling, which was calculated again with the walls' scattering added to the modes' widths. The values by axis within one grain include tunnelling.", "Tunnelling isn't calculated again for the mean values without four-phonon scattering and with one isotope of each element, but is held at 0.34 W/(m K).", "By the fitted force constants, the lowest optical mode at Γ is 114 cm⁻¹, moving the atoms mostly along a, with 98% of its kinetic energy on Ta; and the lowest mode of the waves that double the cell, at q = (0, 1/2, 0), is 69 cm⁻¹, moving the atoms mostly along a, with 81% of its kinetic energy on Ta and 12% on Ni. A mode can be low because its atoms are heavy, so these shares needn't show which atom is held most loosely.", "A separate calculation of its harmonic spectrum, by frozen waves, found no imaginary mode at its own wavevectors.", "The remaining notes are on the crystal's structure and ground state.", "Another structure of this formula, one built by analogy with a form of FeTaO₄, in space group I4_1md, lies 10 meV per atom below the crystal."]}, "run_times": {"this_property": ["Drawing of randomly displaced supercells: 2 s on 4 vCPUs (Intel Xeon).", "r²SCAN+U single point, 122 runs (spin-polarised): from 40 s (36 atoms, 48 k-points) to 3.1 min (60 atoms, 80 k-points) on 16 vCPUs (AMD EPYC), summing to 2.5 h.", "phono3py and FourPhonon, phonon Boltzmann transport with three-phonon scattering and randomly sampled four-phonon processes, after a fit of force constants to given forces (12 atoms, 729 three-phonon q-points): 5.6 min on 16 vCPUs (AMD EPYC).", "Together these used 42 vCPU-hours."]}}